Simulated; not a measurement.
{"formula": "GaS", "space_group": "P6_3/mmc", "property": "point defect", "of": {"defect": "As on S's site"}, "method": {"name": "HSE06 supercell at one k-point, with the atoms held where r²SCAN+rVV10 left them after a search in PBEsol, and corrected for its size", "program": "VASP 6.6.1, with our DFT code for the band gap and the permittivities, and pydefect 0.10.1 for the correction", "known_error": "Only two deep acceptors' levels were checked, which were 0.06 and 0.13 eV deeper than measured."}, "notes": ["Charges from +1 to −1 were calculated, in a supercell of 56 atoms whose images lie 9.5 Å apart. There, at one mean-value k-point, away from Γ, VASP relaxed seven defect structures with PBEsol, and then, with r²SCAN+rVV10, the best at each charge that the defect held. A relaxation stops, often at its first step in the second functional, once it is predicted to gain under 4 meV more in the first or 8 meV in the second, and that gain is counted. One that runs out of steps may have up to 50 meV left. The size correction (after Kumagai and Oba) uses a static permittivity of 5.4 to 9.5 by axis.", "Only the nearest neighbours are listed, so longer bonds may be left out.", "The remaining notes are on the crystal's structure and ground state.", "The gap in r²SCAN+rVV10 is typically 20 to 30% too narrow, by our tests."], "values": {"host_band_gap_eV": 2.4, "stable_charges": [0, -1], "transition_levels": [{"charges": "0/-1", "above_valence_band_eV": 0.54, "below_conduction_band_eV": 1.86}]}, "structure": {"cell": {"a": 3.581, "c": 15.507}, "sites": [["Ga", "4e", 0, 0, 0.1714], ["S", "4f", "1/3", "2/3", 0.1024]], "relaxed_in": "r²SCAN+rVV10", "starting_structure": "a calculated one from the Materials Project"}, "ground_state": {"method": "r²SCAN+rVV10", "program": "our DFT code", "energy_above_hull_meV_per_atom": 0, "magnetic_order": "none"}, "notes_on_the_results": {"notes": ["VASP then ran HSE06 on three of the defect's structures and on the perfect cell, with the atoms held. Those are the states that were stable in r²SCAN or might become so, and the hybrid hasn't tested any other charge. The valence-band top is the perfect cell's highest level, moved by r²SCAN's step from its k-point to the true top, and the gap of 2.4 eV is HSE06's by our DFT code.", "As the Fermi level rises through the gap, the defect's charge goes from 0 to −1. (0/−1) lies 0.54 eV above the valence-band top and 1.86 eV below the conduction-band bottom. No positive state was found to be stable in the gap (though the crossing (+1/0) lies only 0.13 eV inside the valence band).", "Counting from the valence-band top, the study from r²SCAN+rVV10's energies, in the same gap, has (0/−1) at 0.52 eV.", "At a charge of −1, it has 3 Ga at 2.39 Å, where S had 3 Ga at 2.33 Å, and lies 0.3 Å off the site. At a charge of 0, with one unpaired electron and 43% of the atoms' spin on one As, it has 3 Ga at 2.39 Å, where S had 3 Ga at 2.33 Å."]}, "run_times": {"this_property": ["Our DFT code, r²SCAN single point, 2 runs (8 atoms): 4 s (98 k-points) and 6 s (363 k-points) on 4 vCPUs (Intel Xeon 6975P-C).", "Our DFT code, r²SCAN single point with band energies, 5 runs (8 atoms): from 4 s (98 k-points, bands at 17 k-points) to 8 s (98 k-points, bands at 15 k-points) on 4 vCPUs, summing to 27 s.", "Our DFT code, HSE06 single point with band energies, 2 runs (8 atoms, 98 k-points): 15 s (bands at 1 k-point) and 34 s (bands at 2 k-points) on 16 vCPUs.", "Our DFT code, r²SCAN DFPT Γ-point phonons, permittivity and Born charges with their ground state (8 atoms, 128 k-points, 128-point k-mesh for the density and further k-points of its own for the field's response): 15 s on 16 vCPUs (AMD EPYC).", "pydefect, finite-size charge corrections, 8 runs: 2 to 3 s each on 4 vCPUs, summing to 17 s.", "Its runs, timed or not, include those on the perfect crystal, and the semilocal search for the defect's structures."]}}